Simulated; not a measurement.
{"formula": "Sr2TiO4", "space_group": "I4/mmm", "property": "barrier to an ion's migration", "of": {"ion": "O", "charge": -2, "mechanism": "vacancy", "path": "the easiest"}, "method": {"name": "HSE06 in a supercell, on paths from nudged elastic bands in the learned potential PET-MAD", "program": "The DFT code, with UPET 0.3.1 and ASE 3.30 for the paths", "known_error": "In our tests on 21 barriers of charged defects in insulators, nearly all of them vacancies, HSE06 missed the measured one by 0.16 eV on average and was too low in 17, where r²SCAN missed by 0.13 eV."}, "notes": ["The barrier is the least energy, above the lowest form of one isolated vacancy, at which the hops that were found join into an endless path. The energy to make the vacancy, its binding to other defects, and zero-point motion are left out.", "The supercell has 63 atoms and repeats every 10.4 Å, with the crystal's lattice held. The vacancy is made by removing O²⁻, against a uniform background charge, so no polaron goes with it. The lattice is r²SCAN's, and HSE06's own could give another barrier. The potential has no notion of charge, so its own energies may be those of another charge.", "The potential's own values come from structures that the learned potential PET-MAD relaxed and DFT didn't. The potential was trained on r²SCAN, and has no notion of charge.", "HSE06 samples the supercell's whole zone with one special k-point.", "Within one search, any second potential only recalculates the energies, with no atom moved, and its figures aren't given here.", "An element's sites are numbered in the order in which the structure lists them.", "Fixed settings of the search for hops, unless a run says otherwise: BFGS relaxes the defect's forms to 0.015 eV/Å or for 150 steps, whichever comes first. A band starts with 5 to 9 images between its ends, and has springs of 1 eV/Å² and the improved tangent. FIRE moves it to 0.3 eV/Å or for 25 steps, and then, with its top image climbing and looser limits for the others, to 0.04 eV/Å or for 80 steps. A band that passes a resting place is split there. A top image that hasn't settled is then moved on its own, by BFGS. A hop is given up if its ends relax to other places, if over 0.12 eV/Å is left on its top image, or if an atom jumps over 2.2 Å between images. In a larger cell BFGS relaxes each form and saddle to 0.01 eV/Å or for 110 steps, with a saddle kept from moving along its band. Any band still running 120 minutes into the search is stopped, and so is any relaxation at 180 minutes.", "Fixed settings of DFT's correction of a hop: it takes up to 10 quasi-Newton steps, which start from the potential's force constants and move no atom over 0.2 Å. They end once the next is predicted to change the energy by under 0.02 eV, or 0.06 after the last that is allowed, and that change is added. A saddle whose first forces reach 0.15 eV/Å (rms) is also tested by a step off it, if any step is left. HSE06 takes its own such steps after the semilocal functional's, from that one's geometry and force constants wherever it has settled the cell.", "The remaining notes are on the crystal's structure and ground state.", "The gap in r²SCAN is typically 20 to 30% too narrow, by our tests."], "caution": "Some of these results are doubtful; see the notes after them.", "structure": {"cell": {"a": 3.889, "c": 12.584}, "sites": [["Sr", "4e", 0, 0, 0.3547], ["Ti", "2a", 0, 0, 0], ["O", "4c", 0, 0.5, 0], ["O", "4e", 0, 0, 0.1579]], "relaxed_in": "r²SCAN", "starting_structure": "a measured one from the Crystallography Open Database"}, "values": {"barrier_eV": 0.54, "path_crosses_the_crystal": "in the ab plane", "hops_calculated_in_DFT": [{"between": "O2 and O1", "length_Å": 2.78, "direction": "in the ac plane", "saddle_above_the_lowest_form_eV": 0.54}], "energy_above_the_lowest_form_eV": {"O2": 0.0, "O1": 0.08}, "neighbours_of_the_moving_ion": {"at_the_limiting_saddle": "1 Ti at 1.80 Å and 2 Sr at 2.36 Å", "nearest_other_atom_there": "O at 2.62 Å", "nearest_Ti_there_had_they_not_moved": "1.69 Å", "nearest_Ti_when_it_is_on_its_lattice_site": "2 at 1.94 Å"}, "by_the_learned_potential_alone": {"barrier_without_size_correction_eV": null, "energies_along_the_limiting_hop_without_size_correction_eV": [0.0, 0.18, 0.63, 0.82, 0.57, 0.23, 0.11], "limiting_hop_bows_by_Å": 0.3}}, "ground_state": {"method": "r²SCAN", "program": "dft", "energy_above_hull_meV_per_atom": 0, "magnetic_order": "none"}, "notes_on_the_results": {"notes": ["As the potential relaxes it in this supercell, without DFT, the vacancy is lowest at O2. It is 0.11 eV higher at O1.", "The barrier isn't corrected for the strain between the defect and its periodic copies, which is often worth 0.1 eV. The potential's correction, from a cell of 252 atoms (16.5 Å), wasn't applied, since the potential is too far from HSE06 here. By a sum over point charges, the charge's interaction with its copies makes the barrier too high by about 0.5 eV divided by the static permittivity, which wasn't calculated.", "For comparison, r²SCAN by the DFT code puts the limiting saddle 0.62 eV above the same form of the vacancy, in the same supercell, where HSE06 has 0.54.", "On the vacancy as r²SCAN had relaxed it, HSE06 found forces of 0.13 eV/Å (rms), and took 1 step, which moved atoms by up to 0.02 Å. On the saddle as r²SCAN had relaxed it, HSE06 found forces of 0.12 eV/Å (rms), and took 1 step, which moved atoms by up to 0.03 Å.", "HSE06's barrier was sought only for the easiest path. In the semilocal functional, the easiest path takes 0.62 eV, and joining hops into one network in all three directions takes 1.57 eV, by a calculation that rests partly on structures which only the potential relaxed.", "The potential's own barrier has no value, since the top of a hop that may decide the barrier changes from 0.82 to 0.59 eV between supercells of 63 and 252 atoms. Taken as they stand, its energies give 0.82 eV in this supercell.", "The search follows a limited number of forms and hops, and can miss a lower path. Of 8 candidate hops, 4 were followed to a saddle.", "The remaining notes are on the crystal's structure and ground state.", "Learned potentials relaxed some other structures of this formula and put them higher, and DFT didn't calculate them, so one may still be lower."]}, "run_times": {"this_property": ["HSE06 single point, 7 runs: from 7 s (7 atoms, 75 k-points) to 41 s (62 atoms, 1 k-point, charged cell) on 16 vCPUs (AMD EPYC), summing to 3.6 min.", "r²SCAN single point, 8 runs: from 4 s (7 atoms, 75 k-points) to 23 s (62 atoms, 1 k-point, charged cell) on 4 vCPUs (AMD EPYC), summing to 2.4 min.", "The learned potential PET-MAD, relaxations and nudged elastic bands for a vacancy's hops (62 atoms, at least 4 paths, minima and saddles relaxed again with 251 atoms): 3.0 min on 16 vCPUs (Intel Xeon).", "The learned potential PET-MAD, finite-difference Hessian to precondition DFT's steps, 3 runs (62 atoms): 57 to 64 s each on 4 vCPUs (AMD EPYC), summing to 3.0 min.", "Together these used 2.1 vCPU-hours."]}}